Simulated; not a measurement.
{"material": "monolayer WSSe (Se side down) on Nb₂CS₂", "family": "contacts to monolayer semiconductors", "design": {"channel": "Se-down-WSSe", "contact": "Nb2CS2", "face": null}, "system": "monolayer WSSe (Se side down) on Nb₂CS₂", "channel": "WSSe (Se side down)", "contact": "Nb₂CS₂", "contact_structure": "sulfur-ended MXene", "contact_face": "(0001)", "method": "One unstrained sheet on a slab of the contact, relaxed in r²SCAN+rVV10 by our DFT code, with 0.1 eV of Gaussian smearing, from a structure that the learned potential PET-MAD had chosen and relaxed. The free sheet's HSE06 band edges, with spin–orbit shifts from r²SCAN in VASP, are placed by the electrostatic potential at the sheet's innermost atoms. The values are the cells' weighted mean.", "check_against_measurements": {"summary": "Against published spectra of 18 monolayers on clean conductors (such as those of Bruix et al.), hole barriers were 0.20 eV off (root mean square, and 0.64 at worst), and the change from one channel to another 0.13 eV off, while three monolayer transistors' electron barriers (Xing et al. and Liu et al.) were 0.16 to 0.63 eV under the calculated ones. The change from one contact to another is much less sure: in those spectra it was 0.23 eV off, no better than predicting no change (0.20), and in devices, mostly of thicker flakes that were calculated as one sheet, it was 0.34 eV off against 0.42, a gain that rests on one laboratory's series, with only 5 of 14 large calculated changes measured at half their size or more. One more measured contact gave no result, as its relaxation didn't settle. A later comparison, with one spectrum each of MoSSe, WSSe, PtTe₂, phosphorene, arsenene and PbI₂ (such as that of Sakano et al.), was worse: their hole barriers were 0.38 eV off (0.73 for phosphorene), and a change of channel 0.41 eV, against 0.73 for predicting none. Beyond those, only the dichalcogenides of Mo and W, PtSe₂, InSe and GaSe were compared. The other properties, the metallic compounds and most of the other contacts weren't.", "properties": {"electron barrier": {"bar": "missed, with an error of 0.23 eV in a change of contact in spectra, against 0.20 for predicting no change, though it met the bar in devices and, over all the spectra, for a change of channel", "least_change_taken_as_resolved": "0.45 eV"}, "hole barrier": {"bar": "missed, with an error of 0.23 eV in a change of contact in spectra, against 0.20 for predicting no change, though it met the bar in devices and, over all the spectra, for a change of channel", "least_change_taken_as_resolved": "0.45 eV"}}, "failed": {"a barrier's change between two contacts, against spectra": "an error in a change of 0.23 eV, against a bar of 0.40 and 0.20 for predicting no change, though it beat that against devices"}}, "limits": "This is an ideal, clean and static contact to an undoped sheet, unlike a metal that is evaporated straight onto one. The free sheet's edges are moved rigidly, which leaves out the contact's screening of the gap and the mixing of their states. Barriers read from transistors can be far lower. Only pure Fe, Co and Ni have spin, and no charge density wave is looked for, though a contact's free top layer can relax into one. The sheet can shift one thin slab's work function by up to about 0.3 eV.", "notes": ["its edges are moved with the potential at its middle, so once carriers enter a band that lies on one side, the barriers can be off by about 0.3 eV"], "definitions": "The electron barrier is the sheet's conduction edge less the Fermi level, and the hole barrier the Fermi level less its valence edge. The spacing is between the two facing planes of atoms. The work of separation parts the two without letting either relax.", "free_sheet": {"structure": "Janus 2H", "lattice_A": [3.233, 3.233], "ionisation_energy_eV": 5.216, "electron_affinity_eV": 3.286}, "values": {"electron_barrier_eV": 1.942, "hole_barrier_eV": -0.012, "work_function_of_slab_underside_eV": 5.786, "vacuum_level_change_on_adding_sheet_eV": 0.155, "rigid_work_of_separation_J_per_m2": 0.376, "spacing_between_outer_planes_A": 3.216}, "cells": [{"contact_thickness": "2 layers", "contact_strains": [-0.014, -0.014], "area_A2": 9.05, "weight": 0.652, "values": {"electron_barrier_eV": 1.921, "hole_barrier_eV": 0.009, "work_function_of_slab_underside_eV": 5.713, "vacuum_level_change_on_adding_sheet_eV": 0.208, "rigid_work_of_separation_J_per_m2": 0.406, "spacing_between_outer_planes_A": 3.099}, "largest_force_eV_per_A": 0.038, "structure_from_learned_potential": {"cell_A": [[3.233, 0.0, 0.0], [-1.616, 2.8, 0.0], [0.0, 0.0, 35.139]], "symbols": ["W", "S", "Se", "S", "Nb", "C", "Nb", "S", "S", "Nb", "C", "Nb", "S"], "positions_A": [[3.231, -0.005, 26.608], [3.231, 1.862, 28.139], [3.233, 1.861, 24.912], [-0.002, 0.0, 21.666], [1.616, 0.932, 20.026], [-0.002, 1.868, 18.83], [-0.002, 0.001, 17.629], [1.616, 0.933, 15.99], [0.0, 0.0, 12.686], [1.616, 0.933, 11.045], [0.0, 1.867, 9.841], [0.0, 0.0, 8.642], [1.616, 0.933, 7.0]]}, "structure_after_dft": {"cell_A": [[3.233, 0.0, 0.0], [-1.616, 2.8, 0.0], [0.0, 0.0, 35.139]], "symbols": ["W", "S", "Se", "S", "Nb", "C", "Nb", "S", "S", "Nb", "C", "Nb", "S"], "positions_A": [[3.235, 0.0, 26.393], [3.235, 1.867, 27.921], [3.234, 1.867, 24.694], [0.0, -0.0, 21.596], [1.617, 0.934, 19.951], [0.0, 1.866, 18.752], [0.0, -0.0, 17.554], [1.616, 0.933, 15.908], [0.0, 0.0, 12.902], [1.616, 0.933, 11.257], [0.0, 1.867, 10.057], [0.0, 0.0, 8.86], [1.616, 0.933, 7.214]]}}, {"contact_thickness": "2 layers", "contact_strains": [0.0262, 0.0262], "area_A2": 117.67, "weight": 0.348, "values": {"electron_barrier_eV": 1.982, "hole_barrier_eV": -0.052, "work_function_of_slab_underside_eV": 5.921, "vacuum_level_change_on_adding_sheet_eV": 0.057, "rigid_work_of_separation_J_per_m2": 0.321, "spacing_between_outer_planes_A": 3.437}, "largest_force_eV_per_A": 0.027, "structure_from_learned_potential": {"cell_A": [[-3.233, 11.199, 0.0], [-8.082, -8.4, 0.0], [0.0, 0.0, 34.932]], "symbols": ["W", "S", "Se", "W", "S", "Se", "W", "S", "Se", "W", "S", "Se", "W", "S", "Se", "W", "S", "Se", "W", "S", "Se", "W", "S", "Se", "W", "S", "Se", "W", "S", "Se", "W", "S", "Se", "W", "S", "Se", "W", "S", "Se", "S", "S", "S", "S", "S", "S", "S", "S", "S", "S", "S", "S", "Nb", "Nb", "Nb", "Nb", "Nb", "Nb", "Nb", "Nb", "Nb", "Nb", "Nb", "Nb", "C", "C", "C", "C", "C", "C", "C", "C", "C", "C", "C", "C", "Nb", "Nb", "Nb", "Nb", "Nb", "Nb", "Nb", "Nb", "Nb", "Nb", "Nb", "Nb", "S", "S", "S", "S", "S", "S", "S", "S", "S", "S", "S", "S", "S", "S", "S", "S", "S", "S", "S", "S", "S", "S", "S", "S", "Nb", "Nb", "Nb", "Nb", "Nb", "Nb", "Nb", "Nb", "Nb", "Nb", "Nb", "Nb", "C", "C", "C", "C", "C", "C", "C", "C", "C", "C", "C", "C", "Nb", "Nb", "Nb", "Nb", "Nb", "Nb", "Nb", "Nb", "Nb", "Nb", "Nb", "Nb", "S", "S", "S", "S", "S", "S", "S", "S", "S", "S", "S", "S"], "positions_A": [[-10.224, 1.049, 26.403], [-10.226, 2.917, 27.928], [-10.216, 2.912, 24.701], [-11.843, 3.847, 26.394], [-11.847, 5.711, 27.926], [-11.847, 5.713, 24.698], [-13.465, 6.645, 26.397], [-13.465, 8.51, 27.931], [-13.468, 8.517, 24.709], [-8.608, 3.847, 26.397], [-8.611, 5.713, 27.928], [-8.61, 5.712, 24.698], [-10.23, 6.642, 26.397], [-10.227, 8.509, 27.929], [-10.234, 8.505, 24.702], [-11.846, 9.442, 26.404], [-11.84, 11.313, 27.932], [-11.839, 11.306, 24.71], [-6.997, 6.649, 26.396], [-6.996, 8.515, 27.926], [-6.993, 8.514, 24.698], [-8.613, 9.443, 26.395], [-8.608, 11.311, 27.925], [-8.609, 11.305, 24.697], [-10.223, 12.244, 26.398], [-10.225, 14.113, 27.927], [-10.222, 14.11, 24.698], [-3.766, 6.651, 26.402], [-3.764, 8.518, 27.93], [-3.754, 8.521, 24.707], [-5.379, 9.45, 26.396], [-5.379, 11.316, 27.924], [-5.372, 11.315, 24.696], [-6.995, 12.246, 26.39], [-6.998, 14.111, 27.925], [-6.998, 14.115, 24.696], [-8.612, 15.048, 26.395], [-8.615, 16.914, 27.928], [-8.612, 16.922, 24.7], [-0.011, -0.004, 21.306], [-1.607, 5.598, 21.298], [-2.422, 2.33, 21.307], [-3.237, -0.936, 21.309], [-4.041, -4.204, 21.31], [-4.046, 7.921, 21.3], [-4.846, 4.658, 21.307], [-5.66, 1.406, 21.308], [-6.462, -1.858, 21.304], [-7.271, -5.131, 21.31], [-8.089, 3.734, 21.308], [-8.898, 0.472, 21.296], [-9.969, 4.199, 19.713], [-8.349, -1.399, 19.709], [-1.072, 3.73, 19.711], [-1.887, 0.463, 19.711], [-5.929, 8.396, 19.712], [-2.697, 9.33, 19.709], [-3.5, 6.061, 19.71], [-4.307, 2.799, 19.711], [-5.118, -0.464, 19.712], [-5.924, -3.734, 19.713], [-6.734, 5.131, 19.713], [-7.544, 1.87, 19.711], [-0.54, 1.865, 18.555], [-2.157, 7.466, 18.554], [-2.961, 4.199, 18.554], [-3.773, 0.935, 18.554], [-4.583, -2.331, 18.556], [-4.585, 9.798, 18.555], [-5.39, 6.532, 18.556], [-6.197, 3.27, 18.555], [-7.006, 0.006, 18.554], [-7.811, -3.265, 18.555], [-8.622, 5.601, 18.557], [-9.434, 2.335, 18.555], [-0.003, -0.001, 17.394], [-1.616, 5.599, 17.394], [-2.426, 2.332, 17.394], [-3.236, -0.934, 17.394], [-4.043, -4.2, 17.395], [-4.044, 7.931, 17.394], [-4.85, 4.665, 17.394], [-5.66, 1.401, 17.394], [-6.467, -1.865, 17.395], [-7.275, -5.133, 17.395], [-8.085, 3.734, 17.395], [-8.893, 0.468, 17.394], [-9.968, 4.2, 15.805], [-8.352, -1.4, 15.805], [-1.078, 3.733, 15.805], [-1.886, 0.467, 15.805], [-5.927, 8.4, 15.805], [-2.694, 9.333, 15.805], [-3.502, 6.066, 15.805], [-4.311, 2.8, 15.805], [-5.119, -0.467, 15.805], [-5.927, -3.733, 15.805], [-6.735, 5.133, 15.805], [-7.544, 1.867, 15.805], [0.0, 0.0, 12.508], [-1.616, 5.6, 12.508], [-2.425, 2.333, 12.508], [-3.233, -0.933, 12.508], [-4.041, -4.2, 12.508], [-4.041, 7.933, 12.508], [-4.85, 4.666, 12.508], [-5.658, 1.4, 12.508], [-6.466, -1.867, 12.508], [-7.274, -5.133, 12.508], [-8.082, 3.733, 12.508], [-8.891, 0.467, 12.508], [-9.968, 4.2, 10.917], [-8.352, -1.4, 10.917], [-1.078, 3.733, 10.917], [-1.886, 0.467, 10.917], [-5.927, 8.4, 10.917], [-2.694, 9.333, 10.917], [-3.502, 6.066, 10.917], [-4.311, 2.8, 10.917], [-5.119, -0.467, 10.917], [-5.927, -3.733, 10.917], [-6.735, 5.133, 10.917], [-7.544, 1.867, 10.917], [-0.539, 1.867, 9.752], [-2.155, 7.466, 9.752], [-2.964, 4.2, 9.752], [-3.772, 0.933, 9.752], [-4.58, -2.333, 9.752], [-4.58, 9.8, 9.752], [-5.388, 6.533, 9.752], [-6.197, 3.266, 9.752], [-7.005, 0.0, 9.752], [-7.813, -3.266, 9.752], [-8.621, 5.6, 9.752], [-9.43, 2.333, 9.752], [0.0, 0.0, 8.594], [-1.616, 5.6, 8.594], [-2.425, 2.333, 8.594], [-3.233, -0.933, 8.594], [-4.041, -4.2, 8.594], [-4.041, 7.933, 8.594], [-4.85, 4.666, 8.594], [-5.658, 1.4, 8.594], [-6.466, -1.867, 8.594], [-7.274, -5.133, 8.594], [-8.082, 3.733, 8.594], [-8.891, 0.467, 8.594], [-9.968, 4.2, 7.0], [-8.352, -1.4, 7.0], [-1.078, 3.733, 7.0], [-1.886, 0.467, 7.0], [-5.927, 8.4, 7.0], [-2.694, 9.333, 7.0], [-3.502, 6.066, 7.0], [-4.311, 2.8, 7.0], [-5.119, -0.467, 7.0], [-5.927, -3.733, 7.0], [-6.735, 5.133, 7.0], [-7.544, 1.867, 7.0]]}, "structure_after_dft": {"cell_A": [[-3.233, 11.199, 0.0], [-8.082, -8.4, 0.0], [0.0, 0.0, 34.932]], "symbols": ["W", "S", "Se", "W", "S", "Se", "W", "S", "Se", "W", "S", "Se", "W", "S", "Se", "W", "S", "Se", "W", "S", "Se", "W", "S", "Se", "W", "S", "Se", "W", "S", "Se", "W", "S", "Se", "W", "S", "Se", "W", "S", "Se", "S", "S", "S", "S", "S", "S", "S", "S", "S", "S", "S", "S", "Nb", "Nb", "Nb", "Nb", "Nb", "Nb", "Nb", "Nb", "Nb", "Nb", "Nb", "Nb", "C", "C", "C", "C", "C", "C", "C", "C", "C", "C", "C", "C", "Nb", "Nb", "Nb", "Nb", "Nb", "Nb", "Nb", "Nb", "Nb", "Nb", "Nb", "Nb", "S", "S", "S", "S", "S", "S", "S", "S", "S", "S", "S", "S", "S", "S", "S", "S", "S", "S", "S", "S", "S", "S", "S", "S", "Nb", "Nb", "Nb", "Nb", "Nb", "Nb", "Nb", "Nb", "Nb", "Nb", "Nb", "Nb", "C", "C", "C", "C", "C", "C", "C", "C", "C", "C", "C", "C", "Nb", "Nb", "Nb", "Nb", "Nb", "Nb", "Nb", "Nb", "Nb", "Nb", "Nb", "Nb", "S", "S", "S", "S", "S", "S", "S", "S", "S", "S", "S", "S"], "positions_A": [[-10.222, 1.05, 26.401], [-10.223, 2.92, 27.921], [-10.217, 2.911, 24.692], [-11.841, 3.847, 26.386], [-11.846, 5.71, 27.918], [-11.848, 5.713, 24.687], [-13.464, 6.645, 26.391], [-13.466, 8.509, 27.928], [-13.468, 8.518, 24.706], [-8.605, 3.848, 26.388], [-8.61, 5.713, 27.917], [-8.611, 5.712, 24.683], [-10.229, 6.641, 26.389], [-10.224, 8.506, 27.923], [-10.236, 8.506, 24.696], [-11.845, 9.442, 26.403], [-11.837, 11.313, 27.93], [-11.841, 11.306, 24.708], [-6.997, 6.65, 26.387], [-6.995, 8.515, 27.917], [-6.995, 8.516, 24.685], [-8.612, 9.443, 26.388], [-8.604, 11.31, 27.916], [-8.612, 11.306, 24.685], [-10.222, 12.244, 26.393], [-10.223, 14.114, 27.918], [-10.223, 14.11, 24.687], [-3.765, 6.652, 26.4], [-3.764, 8.521, 27.927], [-3.755, 8.52, 24.704], [-5.379, 9.452, 26.389], [-5.378, 11.318, 27.914], [-5.373, 11.315, 24.682], [-6.994, 12.246, 26.381], [-6.998, 14.11, 27.915], [-6.998, 14.117, 24.683], [-8.611, 15.05, 26.386], [-8.617, 16.914, 27.92], [-8.612, 16.923, 24.691], [-0.008, 0.001, 21.255], [-1.609, 5.6, 21.246], [-2.421, 2.332, 21.258], [-3.235, -0.932, 21.258], [-4.039, -4.201, 21.262], [-4.044, 7.928, 21.248], [-4.845, 4.662, 21.256], [-5.657, 1.407, 21.257], [-6.461, -1.857, 21.254], [-7.27, -5.128, 21.26], [-8.087, 3.737, 21.261], [-8.894, 0.473, 21.245], [-9.968, 4.202, 19.67], [-8.349, -1.396, 19.665], [-1.074, 3.732, 19.667], [-1.887, 0.467, 19.667], [-5.929, 8.401, 19.668], [-2.696, 9.335, 19.665], [-3.5, 6.066, 19.665], [-4.307, 2.801, 19.667], [-5.118, -0.462, 19.667], [-5.925, -3.731, 19.67], [-6.734, 5.135, 19.671], [-7.542, 1.872, 19.667], [-0.538, 1.867, 18.496], [-2.155, 7.468, 18.494], [-2.961, 4.2, 18.495], [-3.771, 0.935, 18.495], [-4.58, -2.331, 18.497], [-4.582, 9.8, 18.495], [-5.388, 6.533, 18.497], [-6.195, 3.269, 18.497], [-7.003, 0.004, 18.495], [-7.811, -3.265, 18.496], [-8.62, 5.601, 18.498], [-9.43, 2.336, 18.496], [0.0, 0.002, 17.323], [-1.615, 5.6, 17.322], [-2.424, 2.334, 17.323], [-3.232, -0.933, 17.323], [-4.041, -4.2, 17.324], [-4.042, 7.933, 17.322], [-4.85, 4.667, 17.323], [-5.657, 1.402, 17.323], [-6.464, -1.866, 17.323], [-7.272, -5.132, 17.324], [-8.082, 3.735, 17.324], [-8.89, 0.469, 17.322], [-9.968, 4.2, 15.734], [-8.352, -1.4, 15.734], [-1.078, 3.733, 15.734], [-1.886, 0.467, 15.734], [-5.927, 8.4, 15.734], [-2.694, 9.333, 15.734], [-3.502, 6.066, 15.734], [-4.311, 2.8, 15.734], [-5.119, -0.467, 15.734], [-5.927, -3.733, 15.734], [-6.735, 5.133, 15.734], [-7.544, 1.867, 15.734], [0.0, 0.0, 12.589], [-1.616, 5.6, 12.589], [-2.425, 2.333, 12.589], [-3.233, -0.933, 12.589], [-4.041, -4.2, 12.589], [-4.041, 7.933, 12.589], [-4.85, 4.666, 12.589], [-5.658, 1.4, 12.589], [-6.466, -1.867, 12.589], [-7.274, -5.133, 12.589], [-8.082, 3.733, 12.589], [-8.891, 0.467, 12.589], [-9.968, 4.2, 11.002], [-8.352, -1.4, 11.002], [-1.078, 3.733, 11.002], [-1.886, 0.467, 11.002], [-5.927, 8.4, 11.002], [-2.694, 9.333, 11.002], [-3.502, 6.066, 11.002], [-4.311, 2.8, 11.002], [-5.119, -0.467, 11.002], [-5.927, -3.733, 11.002], [-6.735, 5.133, 11.002], [-7.544, 1.867, 11.002], [-0.539, 1.867, 9.826], [-2.155, 7.466, 9.826], [-2.964, 4.2, 9.826], [-3.772, 0.933, 9.826], [-4.58, -2.333, 9.826], [-4.58, 9.8, 9.826], [-5.388, 6.533, 9.826], [-6.197, 3.266, 9.826], [-7.005, 0.0, 9.826], [-7.813, -3.266, 9.826], [-8.621, 5.6, 9.826], [-9.43, 2.333, 9.826], [0.0, 0.0, 8.654], [-1.616, 5.6, 8.654], [-2.425, 2.333, 8.654], [-3.233, -0.933, 8.654], [-4.041, -4.2, 8.654], [-4.041, 7.933, 8.654], [-4.85, 4.666, 8.654], [-5.658, 1.4, 8.654], [-6.466, -1.867, 8.654], [-7.274, -5.133, 8.654], [-8.082, 3.733, 8.654], [-8.891, 0.467, 8.654], [-9.968, 4.2, 7.067], [-8.352, -1.4, 7.067], [-1.078, 3.733, 7.067], [-1.886, 0.467, 7.067], [-5.927, 8.4, 7.067], [-2.694, 9.333, 7.067], [-3.502, 6.066, 7.067], [-4.311, 2.8, 7.067], [-5.119, -0.467, 7.067], [-5.927, -3.733, 7.067], [-6.735, 5.133, 7.067], [-7.544, 1.867, 7.067]]}}], "notes_on_the_results": {"notes": ["the sheet is polar, so its ionisation energy and affinity are those of the side that faces the contact; on the free sheet's far side the vacuum level differs from that side's by +0.71 eV, in r²SCAN", "in the slab's own method the sheet's valence edge lies at −0.08 eV from the Fermi level, so with 0.1 eV of smearing holes enter that band and hold the Fermi level there; the hole barrier uses HSE06's edge with its spin–orbit shift, which lies at +0.10 eV from that one"]}, "run_times": ["starting structure from the learned potential PET-MAD, 2 runs (13 to 159 atoms): 33 to 114 s each on 16 vCPUs (AMD EPYC).", "r²SCAN+rVV10 relaxation in our DFT code (13 atoms): 39 s on 16 vCPUs (AMD EPYC).", "r²SCAN+rVV10 single point in our DFT code (13 atoms): 63 s on 16 vCPUs (Intel Xeon).", "r²SCAN+rVV10 single points on the whole and its two parts in our DFT code (13 atoms): 20 s on 16 vCPUs (AMD EPYC).", "r²SCAN+rVV10 relaxation in our DFT code (159 atoms): 356 s on 60 vCPUs (AMD EPYC).", "r²SCAN+rVV10 single point in our DFT code (159 atoms): 242 s on 60 vCPUs (AMD EPYC).", "r²SCAN+rVV10 single points on the whole and its two parts in our DFT code (159 atoms): 198 s on 60 vCPUs (AMD EPYC)."]}